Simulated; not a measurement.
{"formula": "La3Zn3Si", "space_group": "Imm2", "property": "electric field gradients and quadrupole couplings", "method": {"name": "r²SCAN", "program": "dft", "known_error": "These runs use the DFT code's usual PAW data, as the ground state did."}, "notes": ["The gradients are for atoms at rest. Vzz is the tensor's principal value of largest size. A coupling is the size of eQVzz/h, for the isotope's tabulated quadrupole moment Q (Stone, IAEA, INDC(NDS)-0833, 2021). A site's number counts its element's sites in the structure's order.", "The gradients are those of the magnetic state, whose order, uneven filling of the orbitals or slight distortion can give a site a gradient or an asymmetry that the structure's symmetry forbids. Where it makes a site's atoms differ, the largest is given. An NQR line leaves out the hyperfine field of that order, which would split it.", "The remaining notes are on the crystal's structure and ground state.", "r²SCAN can give a metal moments that are too large, or that the real one lacks, and can choose the wrong order."], "caution": "Some of these results are doubtful; see the notes after them.", "structure": {"cell": {"a": 4.351, "b": 4.191, "c": 19.744}, "sites": [["La", "2a", 0, 0, 0], ["La", "2a", 0, 0, 0.3724], ["La", "2b", 0, 0.5, 0.1764], ["Zn", "2a", 0, 0, 0.55], ["Zn", "2a", 0, 0, 0.8178], ["Zn", "2b", 0, 0.5, 0.7455], ["Si", "2b", 0, 0.5, 0.6201]], "relaxed_in": "r²SCAN", "starting_structure": "a calculated one from the Alexandria database"}, "values": {"sites": {"La1": {"Vzz_1e21_V_per_m2": 4.6, "asymmetry": 0.07, "Vzz_axis": "along b", "isotope": "139La", "quadrupole_coupling_size_MHz": 22.9, "highest_NQR_line_MHz": 4.91}, "La2": {"Vzz_1e21_V_per_m2": 4.71, "asymmetry": 0.3, "Vzz_axis": "along b", "isotope": "139La", "quadrupole_coupling_size_MHz": 23.5, "highest_NQR_line_MHz": 4.98}, "La3": {"Vzz_1e21_V_per_m2": 4.67, "asymmetry": 0.65, "Vzz_axis": "along c", "isotope": "139La", "quadrupole_coupling_size_MHz": 23.2, "highest_NQR_line_MHz": 4.76}, "Zn1": {"Vzz_1e21_V_per_m2": 4.69, "asymmetry": 0.23, "isotope": "67Zn", "quadrupole_coupling_size_MHz": 13.8, "highest_NQR_line_MHz": 4.11}, "Zn2": {"Vzz_1e21_V_per_m2": 5.63, "asymmetry": 0.69, "isotope": "67Zn", "quadrupole_coupling_size_MHz": 16.6, "highest_NQR_line_MHz": 4.62}, "Zn3": {"Vzz_1e21_V_per_m2": -5.62, "asymmetry": 0.97, "isotope": "67Zn", "quadrupole_coupling_size_MHz": 16.6, "highest_NQR_line_MHz": 4.4}, "Si": {"Vzz_1e21_V_per_m2": -1.74, "asymmetry": 0.18}}}, "ground_state": {"method": "r²SCAN", "program": "dft", "energy_above_hull_meV_per_atom": 59, "magnetic_order": "antiferromagnetic"}, "notes_on_the_results": {"notes": ["At Zn1, Zn2, Zn3 and Si, a coarser mesh of k-points may change the gradient by up to a quarter, or by 0.04 × 10²¹ V/m² where it is small.", "Where the asymmetry is near 1, Vzz's sign and axis say little."]}, "run_times": {"this_property": ["r²SCAN single point with electric field gradients (14 atoms, 576 k-points, spin-polarised): 7.4 min on 16 vCPUs (Intel Xeon).", "r²SCAN single point with electric field gradients on a coarser k-mesh as a check (14 atoms, 252 k-points, spin-polarised): 4.4 min on 4 vCPUs (Intel Xeon).", "Together these used 2.3 vCPU-hours."]}}